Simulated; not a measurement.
{"formula": "Ca2NiGe", "space_group": "R3m", "property": "relaxed structure and formation energy", "method": {"name": "r²SCAN+rVV10", "program": "dft", "known_error": "On layered crystals in our tests, it missed measured formation enthalpies by 0.08 eV per atom and volumes by 1.9% on average. Its competing phases and elements may have used any of our builds. Put on one zero, their energies agreed within 0.13 meV per atom in nine of ten, but about one magnetic run in fifty ended in another state."}, "notes": ["A learned potential took the relaxation's first steps, and DFT finished it. No distortion of lower symmetry was looked for, except any that an order of spins or orbitals brings, so the crystal may be unstable against one.", "The hull is built from a list of measured and predicted phases of these elements, in the same method. Most of those were relaxed by a learned potential and then loosely by DFT, which in a few left the potential's cell as it was.", "In our tests the cohesive energies of 22 transition metals missed by 0.4 eV per atom on average, and a compound carries its elements' errors in proportion.", "The states at the Fermi level are averaged over about 0.1 eV.", "A label such as Ca1 counts that element's sites, in the structure's order.", "The formation energy is relative to fcc Ca, ferromagnetic fcc Ni and diamond Ge.", "Our list of phases has no other structure of this formula, so none was compared."], "values": {"formation_energy_eV_per_atom": -0.46, "energy_above_hull_meV_per_atom": 92, "cohesive_energy_eV_per_atom": 3.81, "band_gap_eV": 0.0, "states_at_fermi_level_per_eV_per_atom": 0.61, "unenhanced_sommerfeld_coefficient_mJ_per_K2_per_mol_of_atoms": 1.44, "density_g_per_cm3": 3.27, "volume_Å3_per_atom": 26.87, "magnetic_order": "none", "dimensions_of_bonding": 2, "is_polar": true, "nearest_neighbours_Å": {"Ni–Ge": 2.35, "Ca–Ge": 3.02, "Ca–Ni": 3.02}, "neighbours": {"Ca1": "3 Ni at 3.02 Å and 3 Ge at 3.03 Å", "Ca2": "3 Ge at 3.02 Å and 3 Ni at 3.03 Å", "Ni": "3 Ge at 2.35 Å and 6 Ca (3 at 3.02 and 3 at 3.03 Å)", "Ge": "3 Ni at 2.35 Å and 6 Ca (3 at 3.02 and 3 at 3.03 Å)"}, "shortest_distances_of_other_pairs_Å": {"Ca–Ca": 3.8}, "lowest_mixture_of_other_formulas": [{"formula": "Ca2Ge", "space_group": "Pnma", "share_of_atoms": 0.525, "formation_energy_eV_per_atom": -0.733, "structure_is_from": "the Materials Project"}, {"formula": "Ca4Ni4Ge3", "space_group": "Cmcm", "share_of_atoms": 0.275, "formation_energy_eV_per_atom": -0.532, "structure_is_from": "the Materials Project"}, {"formula": "CaNi3", "space_group": "R-3m", "share_of_atoms": 0.2, "formation_energy_eV_per_atom": -0.104, "structure_is_from": "the Materials Project"}], "energy_above_that_mixture_meV_per_atom": 92}, "structure": {"cell": {"a": 4.078, "c": 22.385}, "sites": [["Ca", "3a", 0, 0, 0], ["Ca", "3a", 0, 0, 0.1696], ["Ni", "3a", 0, 0, 0.4177], ["Ge", "3a", 0, 0, 0.7516]], "relaxed_in": "r²SCAN+rVV10", "before_relaxation": {"source": "a calculated one from the Alexandria database", "space_group": "R3m", "cell": {"a": 4.136, "c": 22.252}, "sites": [["Ca", "3a", 0, 0, 0], ["Ca", "3a", 0, 0, 0.1694], ["Ni", "3a", 0, 0, 0.4175], ["Ge", "3a", 0, 0, 0.7515]]}}, "notes_on_the_results": {"notes": ["The strongest bonds, judged by their lengths, form layers, and the shortest contact between those is Ca–Ca at 4.36 Å.", "No lower state came from starting with parallel or opposed spins."]}, "run_times": {"relaxation_and_ground_state": ["The learned potential PET-OMat, first guess at the structure, which DFT may not use (4 atoms): 10 s on 4 vCPUs (AMD EPYC).", "r²SCAN+rVV10 single point, 7 runs: from 6 s (4 atoms, 338 k-points, light settings) to 19 s (8 atoms, 169 k-points, spin-polarised, light settings) on 4 vCPUs (AMD EPYC), summing to 89 s.", "r²SCAN+rVV10 single point, 2 runs (8 atoms, 196 k-points, spin-polarised, light settings): 14 to 18 s each on 16 vCPUs (AMD EPYC).", "r²SCAN+rVV10 relaxation (4 atoms, 392 k-points, 6 steps): 19 s on 4 vCPUs (AMD EPYC).", "r²SCAN+rVV10 relaxation (4 atoms, 2,048 k-points, 5 steps): 18 s on 16 vCPUs (AMD EPYC).", "r²SCAN+rVV10 single point with band energies (4 atoms, 400 k-points, bands at 213 k-points): 24 s on 4 vCPUs (AMD EPYC).", "Together these used 23 vCPU-minutes."]}}